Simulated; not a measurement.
{"title": "Selective deposition: binding and first reactions of AcOH [acetic acid] on a disordered RuO₂ layer on Ru(0001), with 3.8 OH per nm² (a model of ruthenium's native oxide)", "notation": "A star marks what is bound to the surface. OAc is acetato.", "series": [{"series": "Selective deposition: AcOH [acetic acid] on each surface", "what_changes": "the surface"}, {"series": "Selective deposition: each inhibitor on a disordered RuO₂ layer on Ru(0001), with 3.8 OH per nm² (a model of ruthenium's native oxide)", "what_changes": "the inhibitor"}], "method": {"slab": "The slab has 3 atomic layers of the metal, of which the lowest is held at the bulk's places, under 16 formula units of RuO₂ that a learned potential cooled from 1400 K. r²SCAN+rVV10 chose the places of three split water molecules, and then relaxed shaken forms and the potential's annealed ones, until 60 further shakes gained under 0.02 eV. For this record DFT relaxed all but the 25 held atoms of the slab's 132 (Ru₉₁H₆O₃₅), in a periodic cell of 13.49 by 13.49 Å at 120° (1.57 nm²) that is 27.5 Å high.", "dft": "Plane-wave PAW DFT, with a cutoff of 540 eV (around which the plane waves fade out), the single k-point (0.25, 0.25), Gaussian smearing of 0.2 eV and a dipole correction. Each gas is one molecule in a box, at the same cutoff. Structures were converged on r²SCAN+rVV10's own forces, to 0.03 eV/Å unless a doubt says otherwise, by our optimiser, in which a learned potential only chooses the next point. Each energy is then a single point with a search for lower electronic states, magnetic ones included. The values in optB88-vdW, rev-vdW-DF2 and RPBE are such single points on r²SCAN+rVV10's structures, and not those methods' own minima or saddles. RPBE has no dispersion term, so can put a state that dispersion binds, as it does a large adsorbed molecule, far too high.", "search_for_poses": "Poses of the whole molecule were proposed by the learned potential PET-MAD-S 1.6.0, the learned potential PET-OMat-S 1.0.0 and another learned potential, from 320 starts and by brief heating. DFT relaxed 7 of the lowest. The bound state is the lowest that stayed whole, of those and of the reactions' own starts, and a lower one may exist.", "search_for_reactions": "The sorts of reaction were chosen by rule, from the molecule's groups and the face's sites. Each was searched with the potential PET-MAD (PET-MAD-S 1.6, learned from r²SCAN without spin), with D3(BJ) added, from many docked starts at a few sites of each kind and from the lowest poses, by climbing from half-made bonds and by driving them. DFT followed the likeliest paths of the likeliest sorts, going by their tops and by how firmly their products are held. A product is its own path's, and a lower one may lie at another site. A saddle has a negative curvature in DFT, and was followed down on both sides. No barrier was searched for between the gas, the bound state and a path's own start. A lower path, or another reaction altogether, may exist.", "warnings": "The optimiser's points go through the program's interface for dynamics, which can warn of a trajectory's energy whenever the search jumps to an unrelated structure. A real change of electronic state at a given structure shows against its single point, and is then listed as a doubt.", "states": "All of these are r²SCAN+rVV10's, unless a key names another method. An atom's number is its place in the cell, and a bonded neighbour is any atom within about 1.3 times the sum of the covalent radii, which at a saddle can be a mere contact. Energies count from the surface before the step, with any arriving gas far away. An imaginary wavenumber is from DFT's curvature along a direction that the optimiser's model gave, so its size is a lower limit. Atoms' moments are Hirshfeld's. Where a molecule has no bound empty level, its LUMO is a state of its box. A d band's centre is taken from 10 eV below the Fermi level to 5 eV above. The dipole is the whole cell's, and is positive where its positive end is on top. Positions are those of the molecule and the atoms that hold it, with the vacuum along +z."}, "known_errors": ["This method's transition states missed our check against measurements: r²SCAN+rVV10 put 18 of 19, mostly of small molecules on silicon and metals, lower against the gas than experiments do, and was off by 0.38 eV on average (76% of their mean size, or 3.7 decades in a rate at 250 °C), and rev-vdW-DF2 by 0.30 eV (59%). A second check judged r²SCAN+rVV10's mean errors by pass marks that we fixed beforehand. Its measurements are mostly of small molecules, and its desorptions mostly of weakly bound ones, near 200 K. The 55 free-energy barriers to desorption from metals were 22% off, mostly too high, which passes, but is no better than guessing one value for all (rev-vdW-DF2 was 30% off, mostly too low, and misses). Without Au and Ag r²SCAN+rVV10's error is 32%, which would miss. The 31 on bare oxides and graphite were 18% off, which passes (rev-vdW-DF2 was 29% off, and misses). The 20 prefactors of desorption were 1.5 decades off, mostly too high, which only just passes, but is no better than guessing one value for all. The 16 free-energy barriers to a first reaction on metals were 26% off, mostly too low, which misses (rev-vdW-DF2 was 26% off, mostly too low, and misses). The 14 free-energy barriers to a layer's decomposition on metals were 51% off, mostly too high, which misses, and is no better than guessing one value for all (rev-vdW-DF2 was 50% off, and misses). The worst was four times too high, in a perfect layer that left its fragments no free site, and 3 more layers gave no value. The 10 chances that a precursor reacts at a collision were 4.2 decades off, too high in 8, which misses, and is no better than guessing one value for all (rev-vdW-DF2 was 4.0 decades off, too high in 8, and misses). About half of those references are our estimates from the dose that saturates a face, whereas the calculation is for its best site. The 12 chances that H₂ or CH₄ reacts at a collision with a metal were 1.6 decades off, too high in 12, which passes (rev-vdW-DF2 was 1.0 decades off, too high in 10, and passes). The 43 full layers' densities were 27% off, which misses. On metals the outcome was right for 42 of 43 molecules that react on heating, and 18 of 27 that leave whole, which misses. Another 5 of its slowest cases hadn't ended. No rate was checked for a precursor of Mo, Ru or Hf, on a native oxide, or for any precursor on a layer.", "In r²SCAN+rVV10, 39 bound states moved by 0.02 eV on average (1% of the binding), and by 0.2 eV at most. The tops of 34 fastest reactions moved by 0.11 eV (11% of the barrier): four were lower by 0.1 to 0.5 eV, and three were higher, the worst by 0.8 and 1.2 eV. Once a slower reaction's top fell by 0.5 eV, which made it the fastest. Both searches share their potentials and their rules for sites, so they can miss the same path.", "Outside the rates, energies are electronic ones, extrapolated to no smearing, with no zero-point, thermal or entropy terms and no spin–orbit coupling. They hold for this slab and coverage, and the slab's size wasn't varied for this case.", "The face is one ideal slab, without steps, defects or impurities other than any that its description names, and it carries one such molecule in each cell.", "These are calculated steps on ideal slabs, and no forecast of whether or where a film grows, even where the methods agree. A rule that we built on such steps called 22 of 50 published cases of selective deposition rightly (44%), where always saying “no selectivity” gets 25."], "binding": {"value": {"quantity": "adsorption energy, which is negative where it binds. With its sign turned it's the barrier to desorption, if none lies in the way of adsorption", "eV": {"r²SCAN+rVV10": -1.51, "optB88-vdW": -1.36, "rev-vdW-DF2": -1.23, "RPBE": -0.21}, "agreement": "The slab's 3 methods with dispersion agree on the sign, and span 0.28 eV, or 19% of r²SCAN+rVV10's value. RPBE, without dispersion, has the same sign as r²SCAN+rVV10."}, "relaxed_poses_above_the_lowest_in_r²SCAN+rVV10_eV": "0.00 (it reacted), 0.01, 0.05 (it reacted), 0.05 (it reacted), 0.09, 0.53, 0.61 (it reacted). These are the relaxations' own energies, before any search for a lower magnetic state.", "held_by": "1 bond between its O and the face's Ru and 1 hydrogen bond between its H and the face's O", "shortest_distances_Å": {"its O to the face's Ru": 2.14, "its H to the face's O": 1.61}, "its_most_stretched_bond": "O–H, by 4%", "states": {"the surface alone": {"bonded_neighbours_Å": {"Ru76": "O122 1.88, O101 1.96, O104 2.01, O95 2.10, Ru65 2.64", "O130": "H131 0.97, Ru118 2.06, Ru94 2.13"}, "bader_charges_e": {"Ru76": 1.17, "O130": -1.06}, "moments_muB": {"cell": -3.83, "Ru76": -0.68, "O130": 0.0}, "work_function_eV": 5.54, "d_band_centres_from_the_fermi_level_eV": {"Ru76": -1.56}, "cell's_moment_by_method_muB": {"r²SCAN+rVV10": 3.8, "rev-vdW-DF2": 0.0, "optB88-vdW": 0.0, "RPBE": 0.4}, "dipole_e_Å": -0.24}, "the free molecule": {"bonded_neighbours_Å": {"O135": "C134 1.20", "H140": "O136 0.97"}, "bader_charges_e": {"O135": -1.23, "H140": 0.59}, "homo_lumo_gap_eV": {"r²SCAN+rVV10": 6.05}}, "the bound molecule": {"bonded_neighbours_Å": {"Ru76": "O122 1.90, O101 1.96, O104 2.04, O95 2.13, O135 2.14, Ru65 2.70", "O130": "H131 0.97, Ru118 2.11, Ru94 2.19", "O135": "C134 1.24, Ru76 2.14", "H140": "O136 1.01"}, "bader_charges_e": {"Ru76": 1.33, "O130": -1.12, "O135": -1.19, "H140": 0.66, "sum over the atoms from the gas": 0.11}, "moments_muB": {"cell": -3.31, "Ru76": -0.71, "O130": 0.0, "O135": -0.01, "H140": 0.0}, "work_function_eV": 5.18, "dipole_e_Å": 0.08}}, "vibrations": {"method": "r²SCAN+rVV10, harmonic, with imaginary wavenumbers written as negative", "moving_atoms": "C2H5O3", "zero_point_energy_less_the_reactants_eV": 0.04, "wavenumbers_per_cm": [3747, 3179, 3110, 3045, 2876, 1628, 1482, 1464, 1451, 1378, 1330, 1055, 1038, 1006, 925, 790, 723, 649, 585, 478, 409, 317, 264, 239, 180, 153, 111, 106, 47, -52]}, "positions_Å": "Ru65 1.25 10.02 10.18; Ru76 1.73 9.45 12.78; Ru94 6.54 11.35 12.36; O95 2.62 10.79 11.38; O101 1.28 7.86 13.84; O104 2.97 7.99 12.07; Ru118 5.31 13.79 13.80; O122 0.65 10.59 13.85; O130 6.14 11.95 14.42; H131 6.97 12.09 14.90; C133 2.51 9.36 16.27; C134 3.44 10.03 15.31; O135 3.28 10.13 14.09; O136 4.48 10.56 15.89; H137 2.15 10.12 16.97; H138 3.07 8.63 16.85; H139 1.67 8.90 15.75; H140 5.08 11.06 15.24"}, "notes_on_the_binding": ["In optB88-vdW the atoms' moments differ much from r²SCAN+rVV10's in the surface alone and the bound molecule.", "In rev-vdW-DF2 the atoms' moments differ much from r²SCAN+rVV10's in the surface alone and the bound molecule.", "In RPBE the atoms' moments differ much from r²SCAN+rVV10's in the surface alone and the bound molecule."], "reactions": [{"sort": "condensation of its O–H with the face's O–H group", "equation": "OH* + AcOH → OAc* + H₂O", "reacting_bonds": {"where_the_path's_search_began": "at a Ru atom bonded to four O and one Ru, beside an OH bonded to one Ru, with the acid's other O binding", "bonds_to_form": ["H140–O124", "Ru79–O135"], "bonds_to_break": ["O136–H140"], "bonds_free_to_break_or_stay": ["Ru100–O124"]}, "outcome": "No barrier was found along this path. DFT followed it downhill to the reacted state. It starts 0.34 eV below the reactants apart, with the gas's nearest atom 2.6 Å from one of the surface's. That took a rough scan of the bonds' lengths out of a shallow minimum, which rose by no more than 0.02 eV.", "values": [{"quantity": "reaction energy with all the products on the surface, from the reactants apart", "eV": {"r²SCAN+rVV10": -1.26, "optB88-vdW": -1.12, "rev-vdW-DF2": -0.99, "RPBE": 0.11}, "agreement": "The slab's 3 methods with dispersion agree on the sign, and span 0.27 eV, or 21% of r²SCAN+rVV10's value. RPBE, without dispersion, has the opposite sign to r²SCAN+rVV10."}, {"quantity": "reaction energy with the by-product in the gas, from the reactants apart", "eV": {"r²SCAN+rVV10": -0.43, "optB88-vdW": -0.3, "rev-vdW-DF2": -0.25, "RPBE": 0.27}, "agreement": "The slab's 3 methods with dispersion agree on the sign, and span 0.18 eV, or 42% of r²SCAN+rVV10's value. RPBE, without dispersion, has the opposite sign to r²SCAN+rVV10."}, {"quantity": "desorption energy of the by-product, which includes the surface's relaxation afterwards, with no barrier searched for", "eV": {"r²SCAN+rVV10": 0.83, "optB88-vdW": 0.83, "rev-vdW-DF2": 0.75, "RPBE": 0.16}, "agreement": "The slab's 3 methods with dispersion agree on the sign, and span 0.08 eV, or 10% of r²SCAN+rVV10's value. RPBE, without dispersion, has the same sign as r²SCAN+rVV10."}], "notes": ["In optB88-vdW the atoms' moments differ much from r²SCAN+rVV10's in the surface before the step, the path's end and the surface after the step.", "In rev-vdW-DF2 the atoms' moments differ much from r²SCAN+rVV10's in the surface before the step, the path's end and the surface after the step.", "In RPBE the atoms' moments differ much from r²SCAN+rVV10's in the surface before the step, the path's end and the surface after the step."], "states": [{"state": "the path's start", "is": "no minimum, but the point from which DFT's free relaxation began, as the potential's search placed it", "energy_eV": -0.34, "lengths_Å": {"H140–O124": 2.64, "Ru79–O135": 4.39, "O136–H140": 0.97, "Ru100–O124": 1.92}}, {"state": "the path's end", "is": "a minimum", "energy_eV": -1.26, "lengths_Å": {"H140–O124": 1.06, "Ru79–O135": 2.13, "O136–H140": 1.39, "Ru100–O124": 2.05}, "bonded_neighbours_Å": {"Ru79": "O107 1.84, O105 1.92, O120 1.99, O86 2.04, O135 2.13, Ru57 2.64, Ru62 2.76", "Ru100": "O116 1.92, O114 1.96, O87 2.01, O123 2.05, O124 2.05, O86 2.07", "O124": "H125 0.98, H140 1.06, Ru100 2.05", "O135": "C134 1.28, Ru79 2.13", "O136": "C134 1.24", "H140": "O124 1.06"}, "bader_charges_e": {"Ru79": 1.48, "Ru100": 1.71, "O124": -1.18, "O135": -1.16, "O136": -1.25, "H140": 0.67}, "moments_muB": {"cell": -4.15, "Ru79": 0.35, "Ru100": -0.37, "O124": -0.01, "O135": 0.0, "O136": 0.0, "H140": 0.0}, "work_function_eV": 5.42, "dipole_e_Å": -0.13}, {"state": "the surface after the step", "is": "a minimum", "lengths_Å": {"Ru79–O135": 2.11}, "bonded_neighbours_Å": {"Ru79": "O107 1.88, O105 1.92, O86 2.01, O120 2.01, O135 2.11, Ru57 2.63, Ru62 2.66, Ru63 3.04", "Ru100": "O116 1.93, O114 1.95, O87 1.99, O86 2.04, O123 2.05, O136 2.08", "O135": "C134 1.27, Ru79 2.11", "O136": "C134 1.27, Ru100 2.08"}, "bader_charges_e": {"Ru79": 1.43, "Ru100": 1.72, "O135": -1.15, "O136": -1.19}, "moments_muB": {"cell": -4.69, "Ru79": 0.28, "Ru100": -0.35, "O135": 0.0, "O136": -0.01}, "work_function_eV": 5.18, "cell's_moment_by_method_muB": {"r²SCAN+rVV10": 4.7, "rev-vdW-DF2": 0.0, "optB88-vdW": 0.4, "RPBE": 0.6}, "dipole_e_Å": 0.07, "other_bonds_since_the_reactants": "Ru100–O136 formed, and O87–Ru121 parted"}, {"state": "the leaving gas", "is": "a molecule of H₂O", "lengths_Å": {"H140–O124": 0.96}, "bonded_neighbours_Å": {"O124": "H140 0.96, H125 0.96", "H140": "O124 0.96"}, "bader_charges_e": {"O124": -1.13, "H140": 0.57}, "homo_lumo_gap_eV": {"r²SCAN+rVV10": 7.22}}], "positions_Å": {"the surface after the step": "Ru79 4.06 3.35 12.36; O86 4.04 5.36 12.35; O87 6.81 5.03 12.12; Ru100 5.66 6.00 13.42; O114 5.62 7.44 12.11; O116 7.06 6.82 14.47; O123 4.18 7.02 14.41; C133 4.38 3.39 16.70; C134 4.50 3.78 15.26; O135 3.74 3.19 14.44; O136 5.36 4.68 15.00; H137 5.37 3.29 17.14; H138 3.80 2.47 16.80; H139 3.86 4.19 17.24"}}, {"sort": "scission of its O–H bond", "equation": "AcOH → OAc* + H*, by O–H scission", "reacting_bonds": {"where_the_path's_search_began": "with the molecule's H brought to an O atom bonded to three Ru, and its O to a Ru atom bonded to four O", "bonds_to_form": ["H140–O78"], "bonds_to_break": ["O136–H140"], "pairs_that_the_search_drew_together": ["O136–Ru76"]}, "outcome": "One saddle was found on the path.", "doubts": ["Some of these results are doubtful; see the notes after them."], "values": [{"quantity": "barrier, from the bound molecule to the highest saddle", "eV": {"r²SCAN+rVV10": 0.53, "optB88-vdW": 0.5, "rev-vdW-DF2": 0.51, "RPBE": 0.47}, "agreement": "The slab's 3 methods with dispersion span 0.03 eV, or 6% of r²SCAN+rVV10's value."}, {"quantity": "energy of the highest saddle, from the reactants apart", "eV": {"r²SCAN+rVV10": -0.97, "optB88-vdW": -0.86, "rev-vdW-DF2": -0.72, "RPBE": 0.26}, "agreement": "The slab's 3 methods with dispersion agree on the sign, and span 0.25 eV, or 26% of r²SCAN+rVV10's value. RPBE, without dispersion, has the opposite sign to r²SCAN+rVV10."}, {"quantity": "reaction energy with all the products on the surface, from the reactants apart", "eV": {"r²SCAN+rVV10": -1.51, "optB88-vdW": -1.35, "rev-vdW-DF2": -1.23, "RPBE": -0.06}, "agreement": "The slab's 3 methods with dispersion agree on the sign, and span 0.28 eV, or 19% of r²SCAN+rVV10's value. RPBE, without dispersion, has the same sign as r²SCAN+rVV10."}], "notes": ["In the potential, 5 of the 23 paths that were found reached the product with no saddle.", "In optB88-vdW the atoms' moments differ much from r²SCAN+rVV10's in the surface before the step, the path's start, the saddle and the path's end.", "In rev-vdW-DF2 the atoms' moments differ much from r²SCAN+rVV10's in the surface before the step, the path's start, the saddle and the path's end.", "In RPBE the atoms' moments differ much from r²SCAN+rVV10's in the surface before the step, the path's start, the saddle and the path's end."], "states": [{"state": "the saddle", "is": "a saddle", "energy_eV": -0.97, "lengths_Å": {"H140–O78": 2.18, "O136–H140": 0.98, "O136–Ru76": 2.35}, "angles_deg": {"O136–H140–O78": 114}, "imaginary_wavenumber_per_cm": 90, "bonded_neighbours_Å": {"Ru76": "O122 1.89, O101 1.96, O104 2.04, O95 2.12, O136 2.35, Ru65 2.67", "O78": "Ru94 2.02, Ru109 2.02, Ru70 2.13", "O136": "H140 0.98, C134 1.39, Ru76 2.35", "H140": "O136 0.98"}, "bader_charges_e": {"Ru76": 1.25, "O78": -0.92, "O136": -1.16, "H140": 0.64, "sum over the atoms from the gas": 0.06}, "moments_muB": {"cell": -3.78, "Ru76": -0.72, "O78": -0.01, "O136": -0.01, "H140": 0.0}, "work_function_eV": 5.46, "dipole_e_Å": -0.16}, {"state": "the path's end", "is": "a minimum", "energy_eV": -1.51, "lengths_Å": {"H140–O78": 1.04, "O136–H140": 1.42, "O136–Ru76": 2.09}, "bonded_neighbours_Å": {"Ru76": "O122 1.90, O101 1.95, O104 2.05, O136 2.09, O95 2.16, Ru65 2.70", "O78": "H140 1.04, Ru94 2.06, Ru109 2.08, Ru70 2.22", "O136": "C134 1.32, Ru76 2.09", "H140": "O78 1.04"}, "bader_charges_e": {"Ru76": 1.33, "O78": -1.1, "O136": -1.19, "H140": 0.66, "sum over the atoms from the gas": 0.07}, "moments_muB": {"cell": -3.82, "Ru76": -0.66, "O78": 0.0, "O136": -0.01, "H140": 0.0}, "work_function_eV": 5.57, "dipole_e_Å": -0.26}], "notes_on_the_results": {"doubts": ["Another proposed path, which might be lower, came to nothing in DFT. The path has a hump, at which no saddle was found.", "At the saddle none of the step's own bonds is clearly forming or breaking: each is either well beyond a bond's length or little changed by the unstable mode, in which O135 moves most. So it's either a very loose saddle or that of another motion on the way, such as a group's turning. Values that rest on it are this path's, and a better path may lie lower."]}}], "other_sorts_that_were_searched": [{"sort": "scission of one of its C–H bonds", "equation": "AcOH → C₂H₃O₂* + H*, by C–H scission", "outcome": "The potential ranked it behind those above, so DFT didn't follow it."}], "rates": {"about": "Rates are by transition-state theory, from each named method's energies on r²SCAN+rVV10's structures, with a value for each temperature. The spread is the range of the methods' logarithms. rev-vdW-DF2 and optB88-vdW are close kin, so their agreement shows little. Gases are ideal, with their translation, rigid rotation, symmetry number and spin. Calculated vibrations are r²SCAN+rVV10's harmonic ones, of the whole molecule and of the surface's light atoms that it engages. A small imaginary one counts as real, and any under 50 cm⁻¹ is raised to that. Estimated vibrations come from a rule of ours, which turns a gas's rigid motions into soft vibrations and is fitted to calculated ones, so their prefactors are only typical ones. On 919 calculated states, most of them outside that fit, it misses the free energy's thermal part by 12% on average (about 13-fold in a rate at 280 °C), and by far more with bulky ligands, so it's shifted to match a like calculated state where there is one. Every site is taken to cover 0.2 nm², to match the calculated one, to ignore its neighbours and to trap each molecule that strikes it while it's empty. Desorption follows from that by detailed balance. “At once” marks a constant over kT/h, about 10¹³ s⁻¹, where this theory fails and no spread is given. A reaction's rate is how fast an unreacted site is converted for good, if that were its only reaction. A product can fall back until its by-product leaves, or until a further step uses it up, which is assumed to take a second. Only the time that a site spends unreacted is counted, so a rate can exceed that step's. The rate includes the wait for a molecule, so it can't exceed the collisions, and methods that all reach that limit may still differ on the barrier. Tunnelling, other conformers and a weakly bound molecule's free gliding are left out, so the spread isn't the whole error. These are single steps on an ideal face, and not rates of growth.", "celsius": [150, 250, 350, 450], "gas_pressure_Pa": 10, "log10_collisions_with_a_site_per_second": [4.5, 4.5, 4.4, 4.4], "the_whole_molecule": {"vibrations": "calculated", "entropy_of_adsorption_J_per_mol_K_at_250_C_and_1_bar": -180, "desorption": {"log10_prefactor_per_second_at_250_C": 17.7, "arrhenius_activation_energy_eV_at_250_C": {"r²SCAN+rVV10": 1.42, "rev-vdW-DF2": 1.14, "optB88-vdW": 1.27}, "log10_rate_constant_per_second": {"r²SCAN+rVV10": [0.8, 4.0, 6.2, 7.7], "rev-vdW-DF2": [4.1, 6.7, 8.5, 9.7], "optB88-vdW": [2.5, 5.4, 7.4, 8.8], "spread": [3.3, 2.7, 2.3, 2.0]}}, "log10_share_of_sites_taken_if_it_did_not_react": {"r²SCAN+rVV10": [0.0, -0.1, -1.8, -3.3], "rev-vdW-DF2": [-0.1, -2.2, -4.0, -5.3], "optB88-vdW": [0.0, -1.0, -2.9, -4.4], "spread": [0.1, 2.1, 2.2, 2.0]}}, "reactions": [{"equation": "OH* + AcOH → OAc* + H₂O", "note": "No barrier was found on the path to its product, so its rate is an upper limit.", "vibrations": "calculated", "desorption_of_its_by_product": {"log10_prefactor_per_second_at_250_C": 16.5, "arrhenius_activation_energy_eV_at_250_C": {"r²SCAN+rVV10": 0.78, "rev-vdW-DF2": 0.7, "optB88-vdW": 0.77}, "log10_rate_constant_per_second": {"r²SCAN+rVV10": [7.2, 9.0, 10.2, 11.0], "rev-vdW-DF2": [8.2, 9.8, 10.9, 11.6], "optB88-vdW": [7.3, 9.0, 10.2, 11.1], "spread": [1.0, 0.8, 0.7, 0.6]}}, "log10_chance_that_a_colliding_molecule_reacts_before_it_leaves": {"r²SCAN+rVV10": [0.0, 0.0, 0.0, 0.0], "rev-vdW-DF2": [0.0, 0.0, -0.1, -0.2], "optB88-vdW": [0.0, 0.0, 0.0, -0.1], "spread": [0.0, 0.0, 0.1, 0.2]}, "log10_rate_per_site_per_second_if_it_were_the_only_reaction": {"rev-vdW-DF2": [4.3], "optB88-vdW": [4.3, 4.3]}}, {"equation": "AcOH → OAc* + H*, by O–H scission", "note": "By r²SCAN+rVV10 at 150 °C its product mostly falls back, so its rate rests on the assumed further step, and would be higher if that is quicker.", "vibrations": "calculated and estimated", "over_its_transition_state_from_the_bound_molecule": {"log10_prefactor_per_second_at_250_C": 13.0, "log10_rate_constant_per_second": {"r²SCAN+rVV10": [6.6, 7.8, 8.6, 9.2], "rev-vdW-DF2": [6.8, 8.0, 8.8, 9.4], "optB88-vdW": [7.0, 8.1, 8.9, 9.5], "spread": [0.4, 0.3, 0.3, 0.3]}}, "log10_rate_per_site_per_second_if_it_were_the_only_reaction": {"r²SCAN+rVV10": [0.3, 0.1, -1.6, -3.3], "rev-vdW-DF2": [0.2, -2.0, -3.9, -5.2], "optB88-vdW": [0.2, -0.9, -2.9]}}]}, "notes_on_the_results": {"doubts": ["This is one patch of 1.6 nm², whose sites differ from each other and from other patches', and it has many forms of much the same energy. Its thickness and oxygen content were set, and not calculated. In r²SCAN+rVV10 some of its Ru have weak moments, which weren't checked against a measurement."]}, "run_times": ["placing of the adsorbate's starts, by geometry alone: 3 s on 4 vCPUs (AMD EPYC).", "relaxations with a learned potential, and not DFT, 2 runs (140 atoms): 2 to 23 s each on one shared H100.", "anneals by molecular dynamics, and relaxations with a learned potential, and not DFT, 3 runs (137 to 140 atoms): 27 to 74 s each on one shared H100.", "search for poses with the learned potential PET-MAD-S 1.6.0 and D3 (140 atoms): 1,130 s on 16 vCPUs (Intel Xeon).", "search for poses with the learned potential PET-OMat-S 1.0.0 and D3 (140 atoms): 1,133 s on 16 vCPUs (AMD EPYC).", "r²SCAN+rVV10 relaxation, with the learned potential PET-MAD choosing the steps (132 atoms): 920 s on 16 vCPUs (AMD EPYC).", "r²SCAN+rVV10 single point, with a search for lower electronic states, 15 runs (132 to 140 atoms): 929 to 1,892 s each on 16 vCPUs (AMD EPYC, Intel Xeon).", "r²SCAN+rVV10 relaxation of a molecule in the DFT code, with the learned potential PET-MAD choosing the steps, 2 runs (3 to 8 atoms): 23 to 24 s each on 8 vCPUs (AMD EPYC).", "r²SCAN+rVV10 single point of a molecule in the DFT code, with a search for lower electronic states, 2 runs (3 to 8 atoms): 23 to 25 s each on 8 vCPUs (AMD EPYC).", "r²SCAN+rVV10 relaxation, with the learned potential PET-MAD choosing the steps, 12 runs (132 to 140 atoms): 65 to 101 s each on one H200.", "r²SCAN+rVV10 relaxation, with the learned potential PET-MAD choosing the steps, 2 runs (137 to 140 atoms): 100 to 110 s each on one H100.", "search for the step's paths with the learned potential PET-MAD and D3(BJ), 3 runs (140 atoms): 5,558 to 7,939 s each on 16 vCPUs (AMD EPYC).", "r²SCAN+rVV10 search for saddles and their ends in the DFT code, with the learned potential PET-MAD choosing the steps, 7 runs (140 atoms): 177 to 5,383 s each on one H200.", "rev-vdW-DF2 single point of a molecule in the DFT code, with a search for lower electronic states, 2 runs (3 to 8 atoms): 15 to 23 s each on 8 vCPUs (AMD EPYC).", "optB88-vdW single point of a molecule in the DFT code, with a search for lower electronic states, 2 runs (3 to 8 atoms): 12 to 21 s each on 8 vCPUs (AMD EPYC).", "RPBE single point of a molecule in the DFT code, with a search for lower electronic states, 2 runs (3 to 8 atoms): 7 to 16 s each on 8 vCPUs (AMD EPYC).", "rev-vdW-DF2 single point, with a search for lower electronic states, 2 runs (132 to 140 atoms): 610 to 661 s each on 16 vCPUs (AMD EPYC).", "optB88-vdW single point, with a search for lower electronic states, 2 runs (132 to 140 atoms): 818 to 834 s each on 16 vCPUs (AMD EPYC).", "RPBE single point, with a search for lower electronic states, 2 runs (132 to 140 atoms): 1,142 to 1,143 s each on 16 vCPUs (AMD EPYC).", "rev-vdW-DF2 single points on 3 structures in the DFT code, with a search for lower electronic states (140 atoms): 2,790 s on 16 vCPUs (AMD EPYC).", "optB88-vdW single points on 3 structures in the DFT code, with a search for lower electronic states (140 atoms): 2,906 s on 16 vCPUs (AMD EPYC).", "RPBE single points on 3 structures in the DFT code, with a search for lower electronic states (140 atoms): 2,938 s on 16 vCPUs (AMD EPYC).", "rev-vdW-DF2 single points on 2 structures in the DFT code, with a search for lower electronic states (140 atoms): 2,429 s on 16 vCPUs (AMD EPYC).", "optB88-vdW single points on 2 structures in the DFT code, with a search for lower electronic states (140 atoms): 2,244 s on 16 vCPUs (AMD EPYC).", "RPBE single points on 2 structures in the DFT code, with a search for lower electronic states (140 atoms): 1,516 s on 16 vCPUs (AMD EPYC).", "r²SCAN+rVV10 force constants by finite differences in the DFT code, 8 runs (132 to 140 atoms): 2,244 to 8,805 s each on 16 vCPUs (AMD EPYC, Intel Xeon).", "r²SCAN+rVV10 force constants by finite differences in the DFT code, 2 runs (3 to 8 atoms): 67 to 162 s each on 8 vCPUs (AMD EPYC)."]}